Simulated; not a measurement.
{"formula": "Sr2FeSbO6", "space_group": "I4/m", "property": "magnetic ground state among collinear orders", "method": {"name": "r²SCAN+U (U = 2.5 eV on Fe)", "program": "dft", "known_error": "On oxides and halides with a U in our tests, it told rightly whether a magnet has a net moment or is an antiferromagnet in 158 of 184, missed measured ordered moments by 0.3 μB on average, and gave an order to 10 of 11 that really have none. Its competing phases and elements may have used one too. Put on one zero, their energies agreed within 0.13 meV per atom in nine of ten, but about one magnetic run in fifty ended in another state."}, "notes": ["The moments are spins alone, and a site's is that within a sphere whose radius is about 0.4 of its atom's shortest bond.", "A label such as O1 counts that element's sites, in the structure's order.", "The values with spin–orbit coupling rest on a further run, with no atom moved and the spins started along c. All the others leave it out.", "In our tests on oxides, the gap in r²SCAN with a U missed measured ones by 0.5 eV on average, and was about as often too wide as too narrow."], "caution": "Some of these results are doubtful; see the notes after them.", "structure": {"cell": {"a": 5.582, "c": 8.003}, "sites": [["Sr", "4d", 0, 0.5, 0.25], ["Fe", "2a", 0, 0, 0], ["Sb", "2b", 0, 0, 0.5], ["O", "4e", 0, 0, 0.2524], ["O", "8h", 0.2152, 0.2891, 0]], "relaxed_in": "r²SCAN+U (U = 2.5 eV on Fe)", "starting_structure": "a calculated one from the Open Quantum Materials Database"}, "values": {"magnetic_order": "antiferromagnetic", "kind_of_order_is_decided_in_this_method": true, "net_moment_μB_per_formula_unit": 0.0, "site_moments_μB": {"Fe": [4.01, -4.01], "O1": [0.06, -0.06], "O2": [0.08, -0.08]}, "with_spin_orbit": {"sizes_of_spin_moments_μB": {"Fe": 4.01}}, "without_it_on_the_same_k_points": {"sizes_of_spin_moments_μB": {"Fe": 4.01}}, "list_of_orders": [{"order": "the ground state's order (spins opposed in none of the Fe–Fe pairs at 5.58 Å and all at 5.62 Å)", "energy_meV_per_magnetic_atom": -44}, {"order": "spins opposed in all of the Fe–Fe pairs at 5.58 Å and half at 5.62 Å", "energy_meV_per_magnetic_atom": -43}, {"order": "spins opposed in half of the Fe–Fe pairs at 5.58 Å and half at 5.62 Å", "energy_meV_per_magnetic_atom": -31}, {"order": "parallel spins", "energy_meV_per_magnetic_atom": 0}]}, "ground_state": {"method": "r²SCAN+U", "program": "dft", "energy_above_hull_meV_per_atom": 0}, "notes_on_the_results": {"notes": ["By their coarse meshes of k-points, the list's energies can be several meV off.", "Spins are parallel out to 5.58 Å, and opposed in all of the Fe–Fe pairs at 5.62 Å and in none at 7.89 Å. The spins form alternating (001) layers, 4.0 Å apart.", "This is the lowest state found from five collinear starts. The list's distances and energies, per Fe, are from rougher runs with fewer k-points, on the structure relaxed from parallel spins. With the two compared states relaxed and with the full k-points, this state lies 44 meV per Fe below parallel spins. The list leaves out the state without moments, which lies at +3071."]}}